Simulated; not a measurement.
{"formula": "MgIrTaO6", "space_group": "P4_2nm", "property": "Bader charges", "method": {"name": "r²SCAN, with Bader's analysis of the density", "program": "our DFT code", "known_error": "In our tests on over 100 crystals, our DFT code's and VASP's mean charges of an element differed by 0.01 e in the median, and by about 0.3 e at most, in perchlorates, where our DFT code's match a calculation with all the electrons."}, "notes": ["A Bader charge is not an oxidation state: in a salt it's usually smaller, and in an alloy it also counts how the atoms share the space.", "Our own script averages the atoms' charges, and gives any maximum of the density on a bond between two like atoms of a non-metal or metalloid to those atoms.", "The values leave out spin–orbit coupling.", "The remaining notes are on the crystal's structure and ground state.", "The magnetic orders were compared without spin–orbit coupling, which is strong on Ir, and can change which is lowest.", "r²SCAN can choose the wrong magnetic order, or give one to a crystal that really has none."], "caution": "The crystal's structure or ground state is in some doubt; see the notes after the results.", "structure": {"cell": {"a": 4.644, "c": 9.248}, "sites": [["Mg", "2a", 0, 0, 0], ["Ir", "2a", 0, 0, 0.3314], ["Ta", "2a", 0, 0, 0.6642], ["O", "4c", 0.1906, 0.1906, 0.499], ["O", "4c", 0.1993, 0.1993, 0.1725], ["O", "4c", 0.2078, 0.2078, 0.8239]], "relaxed_in": "r²SCAN", "starting_structure": "a calculated one from the Alexandria database"}, "values": {"mean_charges_e": {"Mg": 1.77, "Ir": 2.13, "Ta": 3.04, "O": -1.16}, "mean_basin_volumes_Å3": {"Mg": 4.6, "Ir": 11.3, "Ta": 9.1, "O": 12.5}}, "ground_state": {"method": "r²SCAN", "program": "our DFT code", "energy_above_hull_meV_per_atom": 75, "magnetic_order": "antiferromagnetic"}, "notes_on_the_results": {"notes": ["The remaining notes are on the crystal's structure and ground state.", "The ground state's band edges weren't searched for again with spin–orbit coupling, so its gap with that may be too wide.", "Without a U, the gap in r²SCAN of a compound with moments on an open d shell can be several times too narrow.", "By the formula's charges, its Ir has four 5d electrons, and in an octahedron spin–orbit coupling usually leaves such an ion with no moment (J = 0). So the real crystal may well have no moments on Ir, and no order of them. In our tests K₂OsBr₆ and Ba₂YIrO₆ kept their moments even with the coupling, though both are really non-magnetic (Warzanowski et al., doi:10.1103/PhysRevB.108.125120, 2023; and Hammerath et al., arXiv:1707.06027, 2017)."]}, "run_times": {"this_property": ["Our DFT code, r²SCAN single point with Bader charges (36 atoms, 100 k-points, spin-polarised): 36 s on 16 vCPUs (AMD EPYC)."]}}